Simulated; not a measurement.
{"formula": "In3Zr3TiS8", "space_group": "R-3m", "property": "orbital make-up of the electronic states", "method": {"name": "r²SCAN, with Löwdin's projections of the states", "program": "our DFT code", "known_error": "In our tests on 61 crystals, our DFT code and VASP agreed within 0.05 eV on a centre and 1 point on a share nine times in ten, but another choice of orbitals often changes a share by 10 to 60% of itself, and typically moves a centre by 0.1 eV, or by 0.3 for an early metal's d and 0.7 for a metal's p."}, "notes": ["Our DFT code projects the states on free atoms' orbitals, made orthogonal by Löwdin's method, and our own script averages over energy, so counts and shares are approximate.", "A shell's centre is the mean energy of the middle 80% of its filled states, over all its element's atoms, and its marks are the means around their 10% and 90% points. Its count includes its share of the bonds, so a formally empty shell has one too.", "Energies are from the Fermi level, and states are counted down to −17 eV. A shell may have gaps between its marks, so its centre is a mean and needn't be a level. Weight in a distant band can pull a mark far out, and the centre too.", "Densities of states are of both spins, and are converged to about 5%, except beside narrow peaks and in dips. Those at the Fermi level are averaged over about 0.1 eV, so beside a steep edge they take in its tail.", "The rest of the states lies in shells that aren't named, such as most elements' outer s, or in no orbital, as between the atoms. Most metals' empty p shells aren't projected on, so their neighbours' counts and shares take in part of that weight.", "These states are calculated without spin–orbit coupling, which would split In 5p.", "The remaining notes are on the crystal's structure and ground state.", "Without a U, r²SCAN can turn an insulating sulfide or selenide with moments into a metal, as r²SCAN did GaV₄S₈ in our tests, though most such metals had no gap in HSE06 either.", "r²SCAN can give a metal moments that are too large, or that the real one lacks, and can choose the wrong order."], "caution": "The crystal's structure or ground state is in some doubt; see the notes after the results.", "structure": {"cell": {"a": 7.205, "c": 23.299}, "sites": [["In", "9d", 0.5, 0, 0.5], ["Zr", "9e", 0.5, 0, 0], ["Ti", "3a", 0, 0, 0], ["S", "6c", 0, 0, 0.2677], ["S", "18h", 0.162, 0.838, 0.064]], "relaxed_in": "r²SCAN", "starting_structure": "a calculated one from the Alexandria database"}, "values": {"filled_shells": {"In 5s": {"electrons_per_atom": 1.7, "centre_eV": -4.38, "lower_mark_eV": -7.2, "upper_mark_eV": -2.1}, "In 5p": {"electrons_per_atom": 1.0, "centre_eV": null, "lower_mark_eV": null, "upper_mark_eV": -1.7}, "Zr 4d": {"electrons_per_atom": 2.8, "centre_eV": null, "lower_mark_eV": null, "upper_mark_eV": -0.5}, "Ti 3d": {"electrons_per_atom": 2.7, "centre_eV": -2.86, "lower_mark_eV": -7.5, "upper_mark_eV": -0.2}, "S 3p": {"electrons_per_atom": 4.6, "centre_eV": -4.2, "lower_mark_eV": -6.0, "upper_mark_eV": -2.5}}, "states_at_the_fermi_level_per_eV_per_atom": 0.47, "mean_states_per_eV_per_atom_in_ranges_from_the_fermi_level": {"−1.5 to 0 eV": 0.14, "−0.3 to 0 eV": 0.43, "0 to 0.3 eV": 0.66, "0 to 1.5 eV": 0.67}, "shares_at_the_fermi_level_percent": {"Zr 4d": 41, "Ti 3d": 25, "S 3p": 13, "In 5p": 13, "In 5s": 2, "the rest": 6}, "states_at_the_fermi_level_per_eV_per_atom_of_its_element": {"In 5s": 0.047, "In 5p": 0.3, "Zr 4d": 0.95, "Ti 3d": 1.77, "S 3p": 0.12}}, "ground_state": {"method": "r²SCAN", "program": "our DFT code", "energy_above_hull_meV_per_atom": 64, "magnetic_order": "antiferromagnetic", "kind_of_order_is_decided_in_this_method": false}, "notes_on_the_results": {"notes": ["Part of In 5p lies far down, among the s bands, which pull its lower mark down to −14.0 eV, and can pull its centre too, which comes out at −6.23 eV, so neither is given as a value.", "Part of Zr 4d lies far down, among the s bands, which pull its lower mark down to −10.8 eV, and can pull its centre too, which comes out at −4.28 eV, so neither is given as a value.", "Within 1.5 eV of the Fermi level the density of states, per eV and atom and averaged over about 0.1 eV, is highest (0.83) at the upper end of that range. Unaveraged, it is under 0.002, as in a gap or a very light band, from about −1.18 to −0.83 eV.", "The remaining notes are on the crystal's structure and ground state.", "The magnetic order is undecided, since the lowest states are too close to rank with confidence."]}, "run_times": {"this_property": ["Our DFT code, r²SCAN single point with density of states (30 atoms, 6×6×6 k-mesh, 11×11×11 k-mesh for the density of states, spin-polarised): 3.4 min on 16 vCPUs (AMD EPYC)."]}}